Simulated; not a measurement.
{"formula": "CsSc3F10", "space_group": "Pmma", "property": "spin–orbit splittings at the band edges", "method": {"name": "r²SCAN with spin–orbit coupling", "program": "dft", "known_error": "In our tests on 11 semiconductors with no atom heavier than tellurium, r²SCAN's split-off energies were typically 5% under the measured ones (in Carrier and Wei, arXiv:cond-mat/0403409), while its gaps are usually too narrow, and its spin splittings have had only one test against measurement (Sakano et al., arXiv:1205.3005)."}, "notes": ["The bands, and so the gap, were made self-consistent with spin–orbit coupling, with no atom moved.", "The crystal has an inversion, which with time reversal keeps every level twofold, so no band's spins are split.", "Coordinates of k are in the reciprocal axes of the conventional cell.", "The remaining notes are on the crystal's structure and ground state.", "The gap of a halide in r²SCAN is typically 25 to 35% too narrow, by our tests."], "structure": {"cell": {"a": 8.066, "b": 7.569, "c": 6.801}, "sites": [["Cs", "2e", 0.25, 0, 0.0156], ["Sc", "2b", 0, 0.5, 0], ["Sc", "4h", 0, 0.2306, 0.5], ["F", "2d", 0, 0.5, 0.5], ["F", "2f", 0.25, 0.5, 0.039], ["F", "4i", 0.0172, 0, 0.6708], ["F", "4k", 0.25, 0.2226, 0.4651], ["F", "8l", 0.0231, 0.3055, 0.7999]], "relaxed_in": "r²SCAN", "starting_structure": "a calculated one from the Materials Project"}, "values": {"r²SCAN_gap_without_the_coupling_eV": 6.28, "r²SCAN_gap_with_the_coupling_eV": 6.28, "valence_top_at": "Γ", "conduction_bottom_at": "zone-boundary point k = (0, 0, 0.5)", "valence_spin_splitting_meV": 0, "valence_spin_splitting_coefficient_α_eV_Å": 0, "conduction_spin_splitting_meV": 0, "conduction_spin_splitting_coefficient_α_eV_Å": 0}, "ground_state": {"method": "r²SCAN", "program": "dft", "energy_above_hull_meV_per_atom": 0, "magnetic_order": "none"}, "notes_on_the_results": {"notes": ["Without the coupling, neither edge is a threefold level that lies clear of the other bands, so no split-off energy is given."]}, "run_times": {"this_property": ["r²SCAN+SOC single point with band energies (28 atoms, 24 k-points, with a search for the band edges over many further k-points): 34 s on 16 vCPUs (Intel Xeon)."]}}